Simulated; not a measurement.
{"formula": "Sc6Au5Sn", "space_group": "Immm", "property": "optical response and colour of a metal", "method": {"name": "r²SCAN", "program": "dft", "known_error": "In our tests on 21 metals, its reflectance near 633 nm missed the measured one by 4 percentage points in the median, but by 19 to 28 in copper, TiN and AuAl₂, and in an earlier test by 38 in VN."}, "notes": ["The spectrum is that of independent particles, without local fields or spin–orbit coupling. The free electrons' damping isn't calculated, but taken as 0.1 eV. The transitions between bands are smeared by 0.1 eV, and their lifetimes, which would smooth peaks and dips, are left out.", "A reflectance is a flat surface's at normal incidence, and the colour is that of its mirror reflection in daylight. They and ε are means over polarisations. The film is free-standing and has that mean ε, and the sunlight is AM1.5G. The sphere is far smaller than the wavelength, and a value for a range is a mean over photon energy.", "r²SCAN puts the filled d bands of Au too high, so any transitions from them begin too low, in a true metal by some tenths of an eV.", "The lowest plasmon is taken as the first energy at which ε₁ rises through zero with an ε₂ under 2, or under 5 if that zero is sharp. The strongest peak of energy loss can lie far higher. Over 8 eV ε₁ often grazes zero, so the plasmon can be many eV wide, and another zero could have counted. Its energy hasn't been tested against measurement."], "structure": {"cell": {"a": 4.811, "b": 6.874, "c": 14.452}, "sites": [["Sc", "4g", 0, 0.2382, 0], ["Sc", "8l", 0, 0.2562, 0.3288], ["Au", "2b", 0, 0.5, 0.5], ["Au", "4i", 0, 0, 0.1655], ["Au", "4j", 0.5, 0, 0.3391], ["Sn", "2c", 0.5, 0.5, 0]], "relaxed_in": "r²SCAN", "starting_structure": "a calculated one from the Alexandria database"}, "values": {"unscreened_plasma_energy_of_free_electrons_eV": 3.93, "least_unscreened_plasma_energy_over_polarisations_eV": 3.36, "polarisation_of_plasmon_and_onset": "along a", "lowest_plasmon_eV": 12.09, "interband_onset_eV": null, "reflectance_percent": {"450 nm": 38, "550 nm": 37, "633 nm": 42, "650 nm": 43}, "permittivity_at_633_nm": {"ε1": 0.25, "ε2": 10}, "interband_ε2": {"0.5 eV": 64, "0.75 eV": 24, "1 eV": 15, "1.25 eV": 12, "1.5 eV": 11, "2 eV": 10, "3 eV": 10, "5 eV": 8.9}, "colour_CIELAB": {"L*": 68, "a*": 5, "b*": 1, "C*": 5}, "sunlight_absorbed_by_an_opaque_piece_percent": 47, "daylight_through_a_10_nm_film_percent": 43, "width_of_hyperbolic_range_eV": 0.0, "absorption_of_a_small_sphere_in_water_um2_per_um3": {"400 to 700 nm": 19, "700 to 1350 nm": 10}, "mean_interband_ε2_from_800_to_2500_nm": 20}, "ground_state": {"method": "r²SCAN", "program": "dft", "energy_above_hull_meV_per_atom": 33, "magnetic_order": "none"}, "notes_on_the_results": {"notes": ["The free electrons' plasma energy is 3.93 eV (4.3 along a, 3.4 along b and 4.1 along c). The plasmon is given for light polarised along a, where the crystal conducts best. That polarisation's ε₁ first rises through zero at 1.94 eV, but with an ε₂ of 11 that is too damped to count as a plasmon. The lowest zero that is sharp, or has little loss, is the plasmon at 12.09 eV.", "Up to 8 eV, the mean ε₂ of the transitions between bands has a local peak of 12 at 5.6 eV. For light polarised along a, the ε₂ of the transitions between bands is already over 1 at 0.3 eV, the lowest energy that is looked at, so no onset is given. A clear window, in which it stays under 1 just above the plasmon, is looked for only where the plasmon lies under 5 eV.", "The absorption of a small sphere of it in water has no strong, clear peak between 0.5 and 5 eV, but rises to 39 μm² per μm³ by 5 eV. The sphere's plasmon needs ε₁ near −3.5 and a small ε₂."]}, "run_times": {"this_property": ["r²SCAN single point with independent-particle optics (12 atoms, 243 k-points, 188 bands, k·p interpolation between the k-points): 2.9 min on 4 vCPUs (AMD EPYC)."]}}